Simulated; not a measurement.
{"formula": "GeS2", "space_group": "Ibam", "property": "band gap", "method": {"name": "HSE06, without phonons or spin–orbit coupling, but for the values that name the coupling", "program": "dft", "known_error": "In our tests on 150 semiconductors to which it gave 1 to 4 eV, HSE06 missed the measured gap by 0.3 eV on average, and was up to about 1 eV too narrow in ionic ones."}, "notes": ["HSE06's band edges were sought on its k-mesh, at points where the ground state's bands lie at or near their edges, and where its own levels pointed to a narrower gap. So a place that symmetry doesn't fix is usually taken from those bands, and is only rough.", "Coordinates of k are in the reciprocal axes of the conventional cell."], "caution": "The crystal's structure or ground state is in some doubt; see the notes after the results.", "structure": {"cell": {"a": 5.999, "b": 8.789, "c": 5.859}, "sites": [["Ge", "4a", 0, 0, 0.25], ["S", "8j", 0.2075, 0.1283, 0]], "relaxed_in": "r²SCAN+rVV10", "starting_structure": "a calculated one from the Alexandria database"}, "values": {"band_gap_eV": 3.03, "gap_type": "indirect", "valence_top_at": "near k = (0.64, 0, 0)", "conduction_bottom_at": "zone-boundary point k = (0, 1, 0)", "least_direct_gap_eV": 3.13, "least_direct_gap_at": "zone-boundary point k = (0, 1, 0)", "band_gap_with_spin_orbit_eV": 3.03}, "measured": ["Measured on GeS2 (phase not stated): band gap 3.4 eV.", "Measured on GeS2 (amorphous): optical gap 3.15 eV."], "ground_state": {"method": "r²SCAN+rVV10", "program": "dft", "energy_above_hull_meV_per_atom": 39, "band_gap_eV": 2.17, "magnetic_order": "none"}, "notes_on_the_results": {"notes": ["Spin–orbit coupling doesn't change the gap in r²SCAN on this structure, and so is taken not to change HSE06's.", "The remaining notes are on the crystal's structure and ground state.", "The crystal lies 39 meV per atom above another structure of this formula, a measured one (COD 1528803) in space group I-42d, whose strongest bonds, judged by their lengths, form a three-dimensional network."]}, "run_times": {"this_property": ["HSE06 single point with band energies (6 atoms, 4×4×4 k-mesh, bands at 2 k-points): 12 s on 16 vCPUs (AMD EPYC).", "r²SCAN single point, 2 runs (6 atoms): 5 s (72 k-points) and 6 s (245 k-points) on 4 vCPUs (AMD EPYC).", "r²SCAN single point with band energies, 3 runs (6 atoms, 72 k-points): from 6 s (bands at 8 k-points) to 10 s (bands at 94 k-points) on 4 vCPUs (AMD EPYC), summing to 23 s.", "r²SCAN+SOC single point with band energies (6 atoms, 72 k-points, with a search for the band edges over many further k-points): 7 s on 16 vCPUs (AMD EPYC).", "Together these used 7.3 vCPU-minutes.", "Of these, the runs added for a study of the band edges with spin–orbit coupling (methods run: r²SCAN, r²SCAN+SOC) used 4.1 vCPU-minutes.", "A calculation may also rest on runs that weren't added for it."]}}